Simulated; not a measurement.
{"formula": "Sc3Ti4", "space_group": "P6_3/m", "property": "electric field gradients and quadrupole couplings", "method": {"name": "r²SCAN", "program": "dft", "known_error": "In our tests on 74 crystals, none a known magnet or with a U, 83 quadrupole couplings lay typically 10% from the measured ones, but small ones can be far off, and in four salts with nearly degenerate d orbitals Fe's Mössbauer splittings were mostly 1.6 to 3 times too large."}, "notes": ["The gradients are for atoms at rest. Vzz is the tensor's principal value of largest size. A coupling is the size of eQVzz/h, for the isotope's tabulated quadrupole moment Q (Stone, IAEA, INDC(NDS)-0833, 2021). A site's number counts its element's sites in the structure's order."], "caution": "Some of these results are doubtful; see the notes after them.", "structure": {"cell": {"a": 8.257, "c": 4.803}, "sites": [["Sc", "6h", 0.0593, 0.2565, 0.25], ["Ti", "2c", "1/3", "2/3", 0.25], ["Ti", "6h", 0.498, 0.3923, 0.25]], "relaxed_in": "r²SCAN", "starting_structure": "a calculated one from the Open Quantum Materials Database"}, "values": {"sites": {"Sc": {"Vzz_1e21_V_per_m2": 3.54, "asymmetry": 0.18, "Vzz_axis": "along c", "isotope": "45Sc", "quadrupole_coupling_size_MHz": 18.9, "highest_NQR_line_MHz": 4.03}, "Ti1": {"Vzz_1e21_V_per_m2": 0.36, "asymmetry": 0.75, "isotope": "49Ti", "quadrupole_coupling_size_MHz": 2.15, "highest_NQR_line_MHz": 0.433}, "Ti2": {"Vzz_1e21_V_per_m2": -2.44, "asymmetry": 0.05, "isotope": "49Ti", "quadrupole_coupling_size_MHz": 14.5, "highest_NQR_line_MHz": 3.12}}}, "ground_state": {"method": "r²SCAN", "program": "dft", "energy_above_hull_meV_per_atom": 83, "magnetic_order": "antiferromagnetic"}, "notes_on_the_results": {"notes": ["At Ti1 and Ti2, a coarser mesh of k-points may change the gradient by up to a quarter, or by 0.04 × 10²¹ V/m² where it is small.", "The gradients are those of the magnetic state, whose order, uneven filling of the orbitals or slight distortion can give a site a gradient or an asymmetry that the structure's symmetry forbids. Where it makes a site's atoms differ, the largest is given. Vzz runs from −2.44 to −2.13 at Ti2. An NQR line leaves out the hyperfine field of that order, which would split it.", "The remaining notes are on the crystal's structure and ground state.", "DFT often gives a metal weak moments that the real one lacks, so this one's may not be real.", "In its magnetic order, a distortion strains the crystal by up to 0.4% and shifts atoms by up to 0.02 Å, which is averaged out in the structure that is given."]}, "run_times": {"this_property": ["r²SCAN single point with electric field gradients, 2 runs (28 atoms, spin-polarised): 1.7 min (100 k-points) and 2.6 min (180 k-points) on 16 vCPUs (AMD EPYC)."]}}